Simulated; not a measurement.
{"molecule": "PMe2(iPr)", "what": "The cross section and rate for the ionisation of isopropyldimethylphosphine by electrons, with its polarisability, in the gas", "formula": "C5H13P", "ligands": {"Me": "methyl", "iPr": "isopropyl"}, "about": "Each species is calculated as one molecule in vacuum, in its lowest form found. Molecules are chosen to fill series, and some have never been made.", "series": ["The ions of MMe2(iPr), in the gas", "The ions of P(iPr)X2, in the gas", "The ions of PMe2X, in the gas", "The ions of PMe₃₋ₙ(iPr)ₙ, in the gas"], "method": {"structure": "The lowest form found of the neutral, a singlet, from starts that the learned potential OrbMol-v2 proposed. It was relaxed in ωB97X-D3(BJ), in PySCF.", "cross_section": "The binary-encounter-Bethe (BEB) model of Kim and Rudd (Phys. Rev. A 50, 3954), a formula with no fitted constant, on the binding and kinetic energies of Hartree–Fock orbitals from PySCF 2.15.1. Those are in def2-TZVP. The level with the largest share (96%) of the orbital that ωB97X-D3(BJ)'s ion lacks is moved to ωB97M-V's vertical ionisation energy, as is any that lies above that, and the others keep Hartree–Fock's energies, which are often too deep. The rates depend strongly on those levels, so they're rougher than the peak. It's the total over all the ions that a collision gives, but leaves out excitation followed by autoionisation. Orbitals of like energies are listed together. Atoms beyond Ne have that basis uncontracted, and SBKJC core potentials, after Huo and Kim (Chem. Phys. Lett. 319, 576). Ionisation from those cores is left out.", "on_G₀W₀'s_levels": "The same sum, on ωB97X-D3(BJ)'s orbitals in that basis, with their binding energies from PySCF's G₀W₀ (density-fitted, by analytic continuation), and with no level moved. Each estimates a band of the photoelectron spectrum, without spin–orbit coupling, though beyond about 20 eV a real band often breaks up into satellites. Levels that DFT puts deeper than 40 eV only keep DFT's energies, and are marked so. A level's make-up is Löwdin's, in the free atoms' orbitals.", "dipole_and_polarisability": "ωB97M-V without its VV10 term, in PySCF, with all electrons in x2c-TZVPPall and diffuse functions. The polarisability is the electronic part alone, from the dipole in small static fields."}, "checks_against_measurements": ["On 13 measured peak cross sections of main-group molecules (etchants, CO2 and halides of Si, Ga, Ge and Sn), BEB on Hartree–Fock's levels is off by a mean of 1.54 Å² (20.6%), and it misses the limits that were set beforehand (20% in values, 50% in their differences, and 85% of those with the right sign). Its mean signed error is -9.8%, and its largest is 3.71 Å². Its differences between related molecules are 38% off, and 10 of the 11 that are clearly not zero have the right sign. On those 13, BEB on G₀W₀'s levels is off by 22.7%, and misses the limits too. On 7 more (alcohols, oxides of nitrogen and C2H2), which are too few to judge, the two are off by 12.5% and 20.6%, or 16.1% and 19.5% with a rough value for SiMe4.", "The rates, and the cross sections away from the peak, aren't checked.", "On 240 measured photoelectron bands up to 20 eV, of 50 small closed-shell molecules with no metal (matched in order), G₀W₀ is off by a mean of 0.24 eV (1.6%) and at most 1.0 eV, which passes the limit of 3% that was set beforehand. On 58 measured first bands of closed shells, many with heavy atoms, G₀W₀ is off by a mean of 0.15 eV (1.3%) and at most 0.5 eV, which passes the limit of 3% that was set beforehand. Radicals' aren't checked.", "On 16 measured polarisabilities (of hydrides, halides, three metallocenes and OsO4), ωB97M-V is off by a mean of 0.31 Å³ (3.6%), which passes the limit of 6% that was set beforehand, as do its trends. It had no case like this one, so this counts as unchecked."], "vertical_ionisation_energy_eV": {"ωB97M-V": 8.35, "PBE0-D3(BJ)": 8.17, "r²SCAN-D4": 8.11, "B2GP-PLYP-D3(BJ)": 8.28, "CCSD(T)": 8.42}, "Hartree–Fock_orbitals_[binding_eV,kinetic_eV,electrons]": [[8.8, 19.7, 2, "moved to the ionisation energy"], [11.5, 30.7, 2], [12.2, 31.3, 2], [13.0, 29.8, 2], [13.3, 30.9, 2], [14.5, 27.9, 4], [15.0, 26.1, 4], [15.7, 24.9, 4], [16.5, 22.8, 2], [16.8, 25.3, 2], [19.2, 22.8, 2], [22.1, 31.0, 2], [25.3, 34.2, 4], [26.9, 29.1, 2], [29.1, 31.3, 2], [305.3, 435.9, 10]], "BEB_cross_section_Å²": {"10 eV": 0.453, "12 eV": 1.02, "15 eV": 2.48, "20 eV": 6.42, "30 eV": 12.2, "50 eV": 16.8, "70 eV": 17.6, "100 eV": 17.0, "200 eV": 13.2, "500 eV": 7.6, "1000 eV": 4.57}, "its_peak": {"eV": 70, "Å²": 17.6}, "BEB_rate_coefficient_for_Maxwellian_electrons_m³_per_s": {"kT = 2 eV": {"value": 5.9e-16, "with_the_methods'_highest_and_lowest_ionisation_energies": [5.7e-16, 6.8e-16]}, "kT = 3 eV": {"value": 4e-15, "with_the_methods'_highest_and_lowest_ionisation_energies": [3.9e-15, 4.4e-15]}, "kT = 5 eV": {"value": 2.4e-14, "with_the_methods'_highest_and_lowest_ionisation_energies": [2.4e-14, 2.5e-14]}, "kT = 10 eV": {"value": 1.2e-13, "with_the_methods'_highest_and_lowest_ionisation_energies": [1.2e-13, 1.3e-13]}}, "on_G₀W₀'s_levels": {"G₀W₀_levels_[binding_eV,kinetic_eV,electrons,make-up]": [[8.5, 20.5, 2, "64% P 3p"], [10.8, 31.2, 2, "57% C 2p, 21% P 3p"], [11.4, 32.3, 2, "68% C 2p"], [12.2, 30.4, 2, "56% C 2p, 41% H 1s"], [12.5, 31.0, 2, "65% C 2p, 27% H 1s"], [13.6, 28.6, 4, "62% C 2p, 36% H 1s"], [14.1, 26.7, 4, "59% C 2p, 36% H 1s"], [14.7, 25.3, 4, "62% C 2p, 30% H 1s"], [15.4, 23.0, 2, "61% C 2p, 25% H 1s"], [15.6, 25.9, 2, "67% C 2p, 25% H 1s"], [17.4, 23.9, 2, "47% C 2p, 21% H 1s"], [19.7, 31.4, 2, "31% C 2s, 29% H 1s"], [22.3, 35.1, 4, "50% C 2s, 36% H 1s"], [23.4, 29.8, 2, "48% C 2s, 28% H 1s"], [25.1, 31.1, 2, "58% C 2s, 21% H 1s"], [279.4, 435.5, 10, "99% C 1s", "DFT's"]], "BEB_cross_section_Å²": {"10 eV": 0.372, "12 eV": 1.05, "15 eV": 3.02, "20 eV": 7.61, "30 eV": 14.0, "50 eV": 18.8, "70 eV": 19.6, "100 eV": 18.7, "200 eV": 14.4, "500 eV": 8.25, "1000 eV": 4.95}, "its_peak": {"eV": 68, "Å²": 19.6}, "BEB_rate_coefficient_for_Maxwellian_electrons_m³_per_s": {"kT = 2 eV": 6.2e-16, "kT = 3 eV": 4.5e-15, "kT = 5 eV": 2.8e-14, "kT = 10 eV": 1.4e-13}, "agreement": "Its first level, at 8.53 eV, is 2% above ωB97M-V's vertical ionisation energy. Its peak is 11% above that on Hartree–Fock's levels, and its rate at kT = 3 eV is 12% above theirs."}, "in_ωB97M-V": {"dipole_moment_D": 1.26, "mean_polarisability_Å³": 13.8}, "atoms_in_ωB97X-D3(BJ)_Å": "P 0.000 0.000 0.000; C 0.988 0.182 1.542; H 1.170 1.239 1.799; H 0.443 -0.294 2.371; H 1.954 -0.335 1.443; C -1.450 1.025 0.483; H -1.158 2.043 0.789; H -2.168 1.091 -0.347; H -1.965 0.538 1.326; C 0.088 1.417 -2.393; C 0.893 1.188 -1.111; C 2.292 0.656 -1.433; H 0.626 2.095 -3.075; H -0.078 0.465 -2.925; H -0.897 1.864 -2.188; H 0.989 2.148 -0.570; H 2.232 -0.332 -1.919; H 2.820 1.337 -2.121; H 2.913 0.551 -0.530", "run_times": ["ωB97X-D3(BJ) relaxations of a neutral species, with its vibrations, and its single points in four functionals and with spin–orbit coupling, and its ions at that structure, its Hartree–Fock orbitals and its dipole in small fields, in PySCF (19 atoms): 399 s on 8 vCPUs (Intel Xeon).", "ωB97X-D3(BJ) single points of a neutral and its cation, with the neutral's Hartree–Fock orbitals and G0W0 levels, in PySCF (19 atoms): 136 s on 4 vCPUs (AMD EPYC)."]}